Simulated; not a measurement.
{"formula": "MgIr2Zn6", "space_group": "R-3m", "property": "relaxed structure and formation energy", "method": {"name": "r²SCAN", "program": "dft", "known_error": "On alloys and other crystals with few anions or none in our tests, it missed measured formation enthalpies by 0.05 eV per atom and volumes by 1.5% on average. Its competing phases and elements may have used any of our builds. Put on one zero, their energies agreed within 0.13 meV per atom in nine of ten, but about one magnetic run in fifty ended in another state."}, "notes": ["A learned potential took the relaxation's first steps, and DFT finished it. No distortion of lower symmetry was looked for, except any that an order of spins or orbitals brings, so the crystal may be unstable against one.", "The values with spin–orbit coupling rest on a further run, with no atom moved. All the others leave it out.", "The hull is built from a list of measured and predicted phases of these elements, in the same method. Most of those were relaxed by a learned potential and then loosely by DFT, which in a few left the potential's cell as it was.", "In our tests the cohesive energies of 22 transition metals missed by 0.4 eV per atom on average, and a compound carries its elements' errors in proportion.", "The states at the Fermi level are averaged over about 0.1 eV.", "The formation energy is relative to hcp Mg, fcc Ir and hcp Zn.", "Our list of phases has no other structure of this formula, so none was compared."], "structure": {"cell": {"a": 7.326, "c": 8.093}, "sites": [["Mg", "3a", 0, 0, 0], ["Ir", "6c", 0, 0, 0.3233], ["Zn", "18g", 0.3286, 0, 0.5]], "relaxed_in": "r²SCAN", "before_relaxation": {"source": "a calculated one from the Alexandria database", "space_group": "R-3m", "cell": {"a": 7.436, "c": 8.159}, "sites": [["Mg", "3a", 0, 0, 0], ["Ir", "6c", 0, 0, 0.3234], ["Zn", "18g", 0.3288, 0, 0.5]]}}, "values": {"formation_energy_eV_per_atom": -0.217, "energy_above_hull_meV_per_atom": 96, "cohesive_energy_eV_per_atom": 2.97, "band_gap_eV": 0.0, "states_at_fermi_level_per_eV_per_atom": 0.26, "unenhanced_sommerfeld_coefficient_mJ_per_K2_per_mol_of_atoms": 0.62, "density_g_per_cm3": 10.61, "volume_Å3_per_atom": 13.93, "magnetic_order": "none", "formation_energy_with_spin_orbit_eV_per_atom": -0.21, "band_gap_with_spin_orbit_eV": 0.0, "states_at_fermi_level_with_spin_orbit_per_eV_per_atom": 0.28, "dimensions_of_bonding": 3, "is_polar": false, "nearest_neighbours_Å": {"Zn–Zn": 2.41, "Mg–Ir": 2.62}, "neighbours": {"Mg": "2 Ir at 2.62 Å and 12 Zn at 2.81 Å", "Ir": "1 Mg at 2.62 Å, 12 Zn (6 at 2.77 and 6 at 2.80 Å) and 1 Ir at 2.86 Å", "Zn": "5 Zn (2 at 2.41, 1 at 2.51 and 2 at 2.70 Å), 4 Ir (2 at 2.77 and 2 at 2.80 Å) and 2 Mg at 2.81 Å"}, "lowest_mixture_of_other_formulas": [{"formula": "Ir3Zn10", "space_group": "Cm", "share_of_atoms": 0.5, "formation_energy_eV_per_atom": -0.266, "structure_is_by_analogy": true}, {"formula": "Mg2IrZn3", "space_group": "R-3m", "share_of_atoms": 0.333, "formation_energy_eV_per_atom": -0.386, "structure_is_from": "Alexandria"}, {"formula": "Ir4Zn9", "space_group": "I4/mmm", "share_of_atoms": 0.167, "formation_energy_eV_per_atom": -0.305, "structure_is_from": "our own calculations"}], "energy_above_that_mixture_meV_per_atom": 96}, "notes_on_the_results": {"notes": ["No lower state came from starting with parallel or opposed spins.", "Its electrons could fill whole bands, but these overlap the next by at least 1.15 eV."]}, "run_times": {"relaxation_and_ground_state": ["The learned potential PET-MAD, first guess at the structure, which DFT may not use (9 atoms): 19 s on 4 vCPUs (AMD EPYC).", "r²SCAN single point, 11 runs: from 11 s (9 atoms, 250 k-points, light settings) to 29 s (18 atoms, 5×5×5 k-mesh, spin-polarised, light settings) on 4 vCPUs (Intel Xeon), summing to 3.5 min.", "r²SCAN single point, 2 runs (18 atoms, spin-polarised, light settings): 9 s (216 k-points) and 10 s (250 k-points) on 16 vCPUs (AMD EPYC).", "r²SCAN relaxation (9 atoms, 275 k-points, 4 steps): 14 s on 4 vCPUs (Intel Xeon).", "r²SCAN relaxation (9 atoms, 864 k-points, 4 steps): 9 s on 16 vCPUs (Intel Xeon).", "r²SCAN single point with band energies (9 atoms, 500 k-points, bands at 213 k-points): 10 s on 16 vCPUs (Intel Xeon).", "r²SCAN single point with density of states (9 atoms, 175 k-points, 1,400-point k-mesh for the density of states): 23 s on 4 vCPUs (Intel Xeon).", "r²SCAN+SOC single point with density of states (9 atoms, 175 k-points, 1,400-point k-mesh for the density of states): 18 s on 16 vCPUs (AMD EPYC).", "Together these used 33 vCPU-minutes."]}}